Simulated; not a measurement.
{"formula": "KIO3", "space_group": "R3m", "property": "the electronic and static permittivities, Born charges and optical vibrations at Γ", "method": {"name": "the dielectric response, starting from the crystal as relaxed in r²SCAN+rVV10", "program": "our DFT code", "run_in": "r²SCAN+rVV10", "as_run": ["Our DFT code calculated the response to a field by perturbation theory in r²SCAN, and the vibrations at Γ from displacements in r²SCAN+rVV10, for the relaxed crystal."], "by_quantity": ["birefringence: r²SCAN, of the electrons alone, at long wavelengths; in size", "electronic permittivity: r²SCAN", "refractive index: r²SCAN, of the electrons alone, at long wavelengths"], "in_general": "Perturbation theory gives the electronic permittivity and, except in most magnets, the Born charges. Where it can't take the ground state's functional, another stands in. Harmonic vibrations give the ions' part. Against measurements, r²SCAN's electronic permittivity was typically 5% off (HSE06's 2%), at worst 31% high or 66% low, and the top frequency 3%. Across 120 crystals, r²SCAN's static permittivity was typically 4% off below 20, and 21% above. Our DFT code gives the electrons' response and force constants. A repeat uses VASP. Our own scripts take slopes where runs give only forces or Berry phases, impose symmetry and sum rules, find the modes, and apply Gonze and Lee's formulas.", "caveats": ["At room temperature the crystal is triclinic, so a measurement may be of that form and not of this one."]}, "notes": ["Our DFT code calculated the response to a field by perturbation theory in r²SCAN, and the vibrations at Γ from displacements in r²SCAN+rVV10, for the relaxed crystal."], "values": {"electronic_permittivity": "3.62 (in r²SCAN)", "static_permittivity": 9.3, "refractive_index": "1.902 (in r²SCAN)", "birefringence": "0.152 (in r²SCAN)", "lowest_optical_vibration_at_Γ_in_cm⁻¹": 93, "highest_vibration_at_Γ_without_the_longitudinal_shift_in_cm⁻¹": 735, "highest_vibration_at_Γ_with_the_longitudinal_shift_in_cm⁻¹": 804}, "structure": {"cell": {"a": 6.197, "c": 7.762}, "sites": [["K", "3a", 0, 0, 0], ["I", "3a", 0, 0, 0.4981], ["O", "9b", 0.149, 0.851, 0.3858]], "relaxed_in": "r²SCAN+rVV10", "starting_structure": "a calculated one from the Materials Project"}, "notes_on_the_results": {"notes": ["Electronic permittivity ε∞, with the ions held: 3.81 in the plane of a and b and 3.24 along c, with a mean of 3.62. Well below the gap and above the vibrations, the mean gives a refractive index of 1.902, and the birefringence is 0.152, with the lower index for a field along c.", "Born charges in e, as means over directions: K +1.22, I +4.02 (principal values +3.24, +4.41 and +4.41), O −1.75 (principal values −3.31, −0.98 and −0.96). For a shift and a field along c they are +1.19, +3.24 and −1.48.", "Static permittivity, with the ions free and the cell held: 9.96 in the plane of a and b and 7.96 along c, with a mean of 9.29. Of the 5.67 that the ions add to the mean, 2.89 comes from the vibration at 93 cm⁻¹ (kinetic energy 79% K and 12% O), 1.10 from that at 94 cm⁻¹ (82% K and 12% I) and 0.83 from that at 695 cm⁻¹ (87% O and 13% I). The polar vibrations' mean frequency, weighted by what each adds and taken over inverse squares, is 110 cm⁻¹.", "Optical vibrations at Γ, without the longitudinal shift, in cm⁻¹: 93* (×2), 94*, 115, 166* (×2), 287* (×2), 331*, 695* (×2), 735*. Those marked * are infrared-active. The lowest one's kinetic energy is 79% K and 12% O, and the highest one's 92% O. With the field that a long polar wave brings, the highest frequency in any direction is 804 cm⁻¹, and that vibration's kinetic energy is 87% O and 13% I."]}, "run_times": {"this_calculation": ["Our DFT code, r²SCAN+rVV10 finite-difference Γ-point phonons with their ground state (5 atoms, 196 k-points): 2.5 min on 16 vCPUs (Intel Xeon).", "Our DFT code, r²SCAN DFPT permittivity and Born charges with their ground state (5 atoms, 196 k-points, 784-point k-mesh for the field's response in a reduced basis): 77 s on 4 vCPUs (AMD EPYC).", "Together these used 45 vCPU-minutes."]}}